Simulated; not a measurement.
{"formula": "Lu3Cu4Si4", "space_group": "Immm", "property": "surface energy and work function", "of": {"face": "(0 0 1)", "terminations": ["LuSi2, with Lu at 1.72 Å beneath it as cut", "Lu, with 2 Cu at 0.56 Å beneath it as cut"]}, "method": {"name": "r²SCAN on a slab", "program": "dft", "known_error": "In our r²SCAN tests, work functions were 0.2 eV too low on average and up to 0.7 (37 faces of 16 crystals), and five elements' mean surface energies within 21% of measurement; compounds' are untested."}, "notes": ["The surface stress is rough: in our test on one face of a metal, it went from 0.8 to 1.9 N/m with the mesh and the thickness.", "The cut breaks 19.2 Lu–Si (2.89 to 2.91 Å), 15.4 Lu–Cu (3.28 Å), 7.7 Cu–Si (2.41 Å) and 3.8 Lu–Lu (3.43 Å) bonds per nm², for the two new faces together.", "The slab's two sides differ, so its energy and stress are their means, and any pair of numbers is in the order of the terminations.", "The slab is bare and stoichiometric. A learned potential (PET-OMat) chose its cut and starting positions, from which r²SCAN relaxed it, with its middle held. A reconstruction may have been missed, and no other thickness was tried."], "values": {"mean_surface_energy_J_per_m2": 1.79, "work_function_eV": [4.47, 2.94], "mean_tensile_surface_stress_averaged_over_directions_N_per_m": 1.5, "outer_atoms_move_out_from_slab_middle_A": [{"Lu": -0.01, "Si": 0.03}, {"Lu": -0.04}]}, "structure": {"cell": {"a": 4.036, "b": 6.45, "c": 13.369}, "sites": [["Lu", "2a", 0, 0, 0], ["Lu", "4j", 0.5, 0, 0.3716], ["Cu", "8l", 0, 0.3081, 0.3297], ["Si", "4h", 0, 0.1866, 0.5], ["Si", "4i", 0, 0, 0.2165]], "relaxed_in": "r²SCAN", "starting_structure": "a calculated one from the Materials Project", "slab": {"atoms": 22, "thickness_A": 13.4, "surface_cell": {"a": 4.04, "b": 6.45, "gamma": 90.0}}}, "ground_state": {"method": "r²SCAN", "program": "dft", "energy_above_hull_meV_per_atom": 0, "magnetic_order": "none"}, "notes_on_the_results": {"notes": ["Another cut of this face gives 1.74 J/m², as the mean of its two sides."]}, "run_times": {"this_property": ["The learned potential PET-OMat, first guess at the structure, which DFT may not use (11 atoms): 11 s on 4 vCPUs (AMD EPYC).", "The learned potential PET-OMat, screening and relaxations of candidate slabs, 3 runs (at most 112 atoms): from 36 s (1 face) to 4.6 min (13 faces) on 16 vCPUs (AMD EPYC), summing to 6.2 min.", "r²SCAN relaxation in a fixed cell, 4 runs (cell with vacuum): from 34 s (22 atoms, 54 k-points, 5 steps) to 97 s (55 atoms, 20 k-points, 4 steps) on 16 vCPUs (AMD EPYC), summing to 4.2 min.", "r²SCAN single point, 8 runs: from 41 s (11 atoms, 1,260 k-points) to 2.4 min (55 atoms, 48 k-points, cell with vacuum) on 16 vCPUs (AMD EPYC), summing to 9.6 min.", "Together these used 5.3 vCPU-hours.", "These runs were for 4 cuts of its faces together."]}}